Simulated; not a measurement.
{"formula": "BaPr2CoS5", "space_group": "I4/mcm", "property": "band gap", "method": {"name": "HSE06, without phonons or spin–orbit coupling", "program": "our DFT code", "known_error": "In our tests on 44 magnetic insulators of 3d metals, HSE06 missed the measured gap, mostly an edge of absorption, by 0.7 eV on average, and was usually too wide."}, "notes": ["HSE06's band edges were sought on its k-mesh, at points where the ground state's bands lie at or near their edges, and where its own levels pointed to a narrower gap. So a place that symmetry doesn't fix is usually taken from those bands, and is only rough.", "Real 4f levels can lie within the gap, and absorb light below it.", "HSE06 can open a false gap in a magnetic chalcogenide, pnictide or intermetallic compound of V, Cr, Fe, Co or Ni that is really a metal, or make a real gap far too wide: in one of our tests three times the measured one.", "Coordinates of k are in the reciprocal axes of the conventional cell.", "The remaining notes are on the crystal's structure and ground state.", "Pr is calculated as trivalent, with its 4f electrons held in the core, so their moment and levels are left out. Its PAW file is pslibrary's, regenerated with an added f projector that was set by agreement with VASP.", "r²SCAN can choose the wrong magnetic order, or give one to a crystal that really has none."], "values": {"band_gap_eV": 2.27, "gap_type": "indirect, but nearly direct", "valence_top_at": "near k = (0.29, 0.29, 0)", "conduction_bottom_at": "zone-boundary point k = (0, 0, 1)", "least_direct_gap_eV": 2.29, "least_direct_gap_at": "zone-boundary point k = (0, 0, 1)"}, "structure": {"cell": {"a": 7.923, "c": 13.589}, "sites": [["Ba", "4a", 0, 0, 0.25], ["Pr", "8h", 0.1631, 0.6631, 0], ["Co", "4b", 0, 0.5, 0.25], ["S", "4c", 0, 0, 0], ["S", "16l", 0.1464, 0.6464, 0.3637]], "relaxed_in": "r²SCAN", "starting_structure": "a measured one from the Crystallography Open Database"}, "ground_state": {"method": "r²SCAN", "program": "our DFT code", "energy_above_hull_meV_per_atom": 0, "band_gap_eV": 1.09, "magnetic_order_without_4f_moments": "antiferromagnetic"}, "run_times": {"this_property": ["Our DFT code, HSE06 single point with band energies (18 atoms, 16 k-points, bands at 5 k-points, spin-polarised): 8.8 min on 16 vCPUs (AMD EPYC)."]}}